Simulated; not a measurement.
{"formula": "Rh4Ir5", "space_group": "Immm", "property": "relaxed structure and formation energy", "method": {"name": "r²SCAN", "program": "our DFT code", "known_error": "On alloys and other crystals with few anions or none in our tests, it missed measured formation enthalpies by 0.05 eV per atom and volumes by 1.5% on average. Its competing phases and elements may have used any of our builds. Put on one zero, their energies agreed within 0.13 meV per atom in nine of ten, but about one magnetic run in fifty ended in another state."}, "notes": ["A learned potential took the relaxation's first steps, and DFT finished it. No distortion of lower symmetry was looked for, except any that an order of spins or orbitals brings, so the crystal may be unstable against one.", "The values with spin–orbit coupling rest on a further run, with no atom moved. All the others leave it out. In our tests on six compounds, our DFT code and VASP differed by 0.01 eV per atom on average in the coupling's effect on the formation energy.", "The hull is built from a list of measured and predicted phases of these elements, in the same method. Most of those were relaxed by a learned potential and then loosely by DFT, which in a few left the potential's cell as it was.", "In our tests the cohesive energies of 22 transition metals missed by 0.4 eV per atom on average, and a compound carries its elements' errors in proportion.", "The states at the Fermi level are averaged over about 0.1 eV.", "A label such as Rh1 counts that element's sites, in the structure's order.", "The formation energy is relative to fcc Rh and fcc Ir."], "values": {"formation_energy_eV_per_atom": -0.021, "energy_above_hull_meV_per_atom": 7, "cohesive_energy_eV_per_atom": 6.4, "band_gap_eV": 0.0, "states_at_fermi_level_per_eV_per_atom": 0.95, "unenhanced_sommerfeld_coefficient_mJ_per_K2_per_mol_of_atoms": 2.25, "density_g_per_cm3": 18.11, "volume_Å3_per_atom": 13.98, "magnetic_order": "none", "formation_energy_with_spin_orbit_eV_per_atom": -0.032, "band_gap_with_spin_orbit_eV": 0.0, "states_at_fermi_level_with_spin_orbit_per_eV_per_atom": 0.94, "dimensions_of_bonding": 3, "is_polar": false, "nearest_neighbours_Å": {"Ir–Ir": 2.69, "Rh–Ir": 2.69}, "neighbours": {"Rh1": "5 Ir (1 at 2.69 and 4 at 2.70 Å) and 7 Rh (2 at 2.70, 4 at 2.72 and 1 at 2.73 Å) [cuboctahedron]", "Rh2": "6 Ir (4 at 2.69 and 2 at 2.70 Å) and 6 Rh (2 at 2.70 and 4 at 2.72 Å) [cuboctahedron]", "Ir1": "2 Rh at 2.69 Å and 10 Ir (2 at 2.70 and 8 at 2.71 Å) [cuboctahedron]", "Ir2": "7 Ir (2 at 2.69, 2 at 2.70 and 3 at 2.71 Å) and 5 Rh (2 at 2.69 and 3 at 2.70 Å) [cuboctahedron]"}, "lowest_mixture_of_other_formulas": [{"formula": "RhIr2", "space_group": "Immm", "share_of_atoms": 0.667, "formation_energy_eV_per_atom": -0.027, "structure_is_from": "Alexandria"}, {"formula": "Rh2Ir", "space_group": "Immm", "share_of_atoms": 0.333, "formation_energy_eV_per_atom": -0.025, "structure_is_from": "Alexandria"}], "energy_above_that_mixture_meV_per_atom": 6}, "structure": {"cell": {"a": 2.704, "b": 8.112, "c": 11.473}, "sites": [["Rh", "4g", 0, 0.3316, 0], ["Rh", "4i", 0, 0, 0.3328], ["Ir", "2a", 0, 0, 0], ["Ir", "8l", 0, 0.3332, 0.3326]], "relaxed_in": "r²SCAN", "before_relaxation": {"source": "a calculated one from the Alexandria database", "space_group": "Immm", "cell": {"a": 2.733, "b": 8.185, "c": 11.563}, "sites": [["Rh", "4g", 0, 0.3312, 0], ["Rh", "4i", 0, 0, 0.3325], ["Ir", "2a", 0, 0, 0], ["Ir", "8l", 0, 0.3334, 0.3326]]}}, "notes_on_the_results": {"notes": ["The crystal lies 7 meV per atom above another structure of this formula, one from OQMD in space group I4/mmm. That structure has a formation energy of −0.028 eV per atom and 14.0 Å³ per atom, and is listed with 9 atoms in its primitive cell. On its own mesh of k-points, that structure's gap is zero in r²SCAN.", "No lower state came from starting with parallel or opposed spins."]}, "run_times": {"relaxation_and_ground_state": ["The learned potential PET-MAD, first guess at the structure, which DFT may not use (9 atoms): 15 s on 4 vCPUs (AMD EPYC).", "Our DFT code, r²SCAN single point, 14 runs (9 atoms): from 12 s (320 k-points, light settings) to 31 s (324 k-points, spin-polarised, light settings) on 4 vCPUs (Intel Xeon), summing to 5.3 min.", "Our DFT code, r²SCAN single point, 6 runs (spin-polarised, light settings): from 22 s (9 atoms, 324 k-points) to 39 s (18 atoms, 160 k-points) on 16 vCPUs (Intel Xeon), summing to 2.8 min.", "Our DFT code, r²SCAN relaxation (9 atoms, 375 k-points, 5 steps): 12 s on 16 vCPUs (Intel Xeon).", "Our DFT code, r²SCAN single point with band energies (9 atoms, 375 k-points, bands at 259 k-points): 19 s on 16 vCPUs (Intel Xeon).", "Our DFT code, r²SCAN single point with density of states (9 atoms, 144 k-points, 1,152-point k-mesh for the density of states): 22 s on 4 vCPUs (Intel Xeon).", "Our DFT code, r²SCAN+SOC single point with density of states (9 atoms, 144 k-points, 1,152-point k-mesh for the density of states): 34 s on 16 vCPUs (Intel Xeon).", "Together these used 86 vCPU-minutes."]}}